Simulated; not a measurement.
{"defect": "a vacancy of Al", "place": "6.0 Å into the Al₀.₂₅Ga₀.₇₅N from interface 1, the Ga face, (0001), of Al₀.₂₅Ga₀.₇₅N under Al₂O₃", "stack": "Al₂O₃ on Al₀.₂₅Ga₀.₇₅N(0001)", "series": ["the Al vacancy in a stack of Al₂O₃ on Al₀.₂₅Ga₀.₇₅N(0001), by its depth at interface 1, the Ga face, (0001), of Al₀.₂₅Ga₀.₇₅N under Al₂O₃", "the Al vacancy in a stack of Al₂O₃ on Al₀.₂₅Ga₀.₇₅N(0001), by its depth at interface 2, the N face, (000-1), of Al₀.₂₅Ga₀.₇₅N under Al₂O₃"], "model": "The clean cell has 285 atoms and is 11.5 × 11.5 Å in the plane. It repeats 13 Å of Al₀.₂₅Ga₀.₇₅N and 11 Å of amorphous Al₂O₃, with no vacuum. The cell is a periodic stack of 13 Å of Al₀.₂₅Ga₀.₇₅N(0001), at GaN's r²SCAN lattice in the plane, and 11 Å of amorphous Al₂O₃, of about 3.2 g/cm³. The alloy's Al atoms lie at random, while its band edges are those of an ordered crystal. The channel's two faces have 12 N–Al, 10 Ga–O, 4 Al–O, 3 N–H and 1 Ga–H bonds. The film has just enough oxygen to close every shell. The learned potentials NEP89 and PET-MAD melted the film and cooled it over about 110 ps, with restraints that kept the faces' chosen bonds, the layers and a small dipole, and hindered its crystallising. It was chosen from several such quenches for a clean gap and a weak field in the channel, in r²SCAN, as Al₂O₃ on GaN(0001), whose elements were then changed. r²SCAN made and undid 24 defects in it, to let it settle, and relaxed its atoms and its period. A real interface has many local structures, and this is only one model. The disorder of so small a cell leaves a built-in field of about 0.6 V/nm in the film, in HSE06, which shifts its levels with depth. The Al₂O₃ has partly ordered, following the crystal, with its O in five planes, so it is no true glass, though its band edges are taken as the glass's.", "method": "Plane-wave PAW DFT in our DFT code, with waves that fade out about a cutoff of 510 eV and end at 561, the one k-point (¼, ¼, ¼) and 0.01 eV of Gaussian smearing. The meta-GGA r²SCAN and the screened hybrid HSE06 each relaxed all the atoms, at a fixed lattice. The learned potential PET-MAD, which knows no charge, relaxed 82 starts near this site and proposed 32 forms. Rough neutral single points, and then the relaxed states' orbitals, suggested which charges could be stable with the Fermi level between about -0.2 and 4.0 eV on HSE06's scale below. No charge past ±4 was tried, nor past ±2 in a cell that differs from the clean one only by an O atom or an added H. r²SCAN relaxed the likeliest forms, and some that were built by rule, with the charge +4, +3, +2, +1, 0, −1, −2 or −3. In each charge that it held, it also relaxed any new form among the lowest two that another learned potential found from those forms and 32 or more distortions. That search had two rounds, whose starts and forms are counted together, repeats included. The second had more and other distortions, and handed up to twice as many forms to r²SCAN. HSE06 relaxed the lowest of them and further starts, with the charge +4, +3, +2, +1, 0, −1, −2 or −3. Each charge's lowest state was then solved again, in every functional, with a free spin and a search for lower electronic states. A charge counts only if it stays at the defect. Its periodic images are removed by this study's own solution of Komsa and Pasquarello's model, with a Gaussian charge and a fitted dipole between layers of calculated permittivity, lined up at the far atoms. As a check, HSE06 relaxed each state again in a cell of twice the area, without that search. A layer's band edges are calculated apart, in the same functional on a k-mesh, and lined up by the potential at its inner atoms. They are the bulk material's, and lack a thin layer's confinement, though a monolayer's are those of the lone sheet. A crystal's have r²SCAN's shift from spin–orbit coupling, which nothing else has, and a glass's lie in the tails of its bands. No energy has vibrations or temperature.", "known_errors": "Against 10 measured levels of dangling bonds at Si and SiC under SiO₂, HSE06 was 0.58 eV off on average (28% of the gap). That failed our check, as it did no better between like cases than predicting no change. On Si its +1/0 levels were on average 0.31 eV too low (28%), and its 0/−1 levels 0.13 eV too high (12%). On SiC those of a C adatom over a second-layer C, which may not be the measured centre, were 2.01 eV too high (62%). On the hollow site, which was tried afterwards, its +1/0 level was 0.43 eV too low (13%), and its 0/−1 level 0.92 eV too high (28%). Against 46 measured levels of main-group defects in bulk crystals, placed in the middle of such stacks' channels, HSE06 gave a value for 43, and was 0.13 eV off on average (7% of the gap). That missed our marks, but beat predicting no change between like cases. Against 24 measured levels of transition metals placed likewise, HSE06 was 0.18 eV off on average (13% of the gap). That passed our check. Against 9 measured levels in insulators, which are less surely assigned, HSE06 gave a value for 7, and was 0.54 eV off on average (8% of the insulator's calculated gap), mostly too low. That missed our marks, but beat predicting no change between like cases. Against 36 measured valence offsets at insulators, HSE06 was 0.73 eV off on average (36% of their size), mostly too low. That missed our marks, but beat predicting no change between like cases. HSE06's isotropic hyperfine couplings were a median of 22% from 9 measured ones. That missed our marks, but beat predicting no change between like cases. This stack's HSE06 barrier for holes from Al₀.₂₅Ga₀.₇₅N into amorphous Al₂O₃, at its (0001) face, is 0.77 eV (77%) under the median of 2 laboratories' measurements. This stack's HSE06 barrier for electrons from Al₀.₂₅Ga₀.₇₅N into amorphous Al₂O₃, at its (0001) face, is 0.64 eV (30%) under one laboratory's measurement. A 4×4 k-mesh moved r²SCAN's formation energies of seven defects by up to 0.03 eV (about 1%) in a stack on Si that is 12 Å wide, and a Si vacancy's by 0.18 eV (about 5%) in one of 11 Å. The search for forms had one round unless the method says two, and it can miss a lower one, above all in a glass. After one round, a harder search put some charge over 0.1 eV lower in r²SCAN in 18 of 70 random defects, by 0.55 eV on average (19% of those formation energies) and up to 1.3. After two, a third round did so in 8 of 50 others, by 0.47 eV on average (23% of those formation energies) and up to 1.0. A state with fewer than two unpaired electrons had our DFT code's light search for lower electronic states, and its standard one lowered none of 180 such states. In 139 defects, VASP's r²SCAN levels on the same structures differed by 0.02 eV on average (0.8% of the first layer's HSE06 gap).", "notes": ["In HSE06's charge +4, +3 and +2 a neighbouring N has moved into the vacant site and left its own, which makes another defect. So a level between such a charge and another joins two different defects.", "HSE06's charge +1 has opposed spins, and is a broken-symmetry state."], "conventions": "Edges, levels and orbitals count from each functional's own valence edge of Al₀.₂₅Ga₀.₇₅N, where that layer comes nearest to the defect. A formation energy has the Fermi level there, and exchanges atoms with fcc Al. A solid element has its r²SCAN structure, a dense k-mesh, and no spin unless it's Cr, Mn, Fe, Co or Ni. A hybrid's energy for a metal is a doubtful zero, as the program often warned there of an unstable state, and its search lowered Co and Ni by 0.1 to 0.3 eV an atom. Atoms keep their numbers in the clean stack. The near atoms' places count from the defect's centre, with z across the layers. Each is at its periodic image nearest that, so a bond may cross the cell's edge. An IAO charge is an atom's charge in our DFT code's intrinsic atomic orbitals. A distortion includes any shift of whole layers against each other, which so small a cell can exaggerate.", "the_site_in_the_clean_stack_in_HSE06": {"atoms": [{"atom": "Al83", "bonds_angstrom": ["N 1.890", "N 1.897", "N 1.902", "N 1.904"], "bond_angles_degrees": [108.2, 108.3, 109.5, 109.6, 110.1, 111.1], "iao_charge": 1.08}], "distances_between_its_neighbours_angstrom": [3.07, 3.08, 3.1, 3.1, 3.11, 3.14]}, "band_edges_eV": {"HSE06": {"Al₀.₂₅Ga₀.₇₅N": {"valence": 0.0, "conduction": 3.71}, "amorphous Al₂O₃": {"valence": -0.2, "conduction": 5.23}}, "HISS": {"Al₀.₂₅Ga₀.₇₅N": {"valence": 0.0, "conduction": 4.6}, "amorphous Al₂O₃": {"valence": -0.44, "conduction": 6.07}}, "TASK": {"Al₀.₂₅Ga₀.₇₅N": {"valence": 0.0, "conduction": 3.67}, "amorphous Al₂O₃": {"valence": -0.04, "conduction": 6.08}}, "r²SCAN": {"Al₀.₂₅Ga₀.₇₅N": {"valence": 0.0, "conduction": 2.89}, "amorphous Al₂O₃": {"valence": 0.04, "conduction": 4.42}}, "G₀W₀ from HSE06, in the bulk crystal, on HSE06's scale, with no like correction to the defect's levels": {"known_error": "G₀W₀'s edges aren't shown to be better than the hybrids'. It has no vertex terms or vibrations, its gap of Si is 1.41 eV, or 26% over the 1.12 measured at room temperature, and a start from r²SCAN made seven crystals' gaps 6 to 15% narrower.", "Al₀.₂₅Ga₀.₇₅N": {"valence": -0.83, "conduction": 3.65}}}, "lowest held charges as the Fermi level rises through the gap of Al₀.₂₅Ga₀.₇₅N": {"HSE06": ["+4", "+3", "0", "−1", "−2", "−3"], "HISS": ["+4", "+3", "+1", "0", "−1", "−2", "−3"], "TASK": ["+3", "0", "−1", "−2", "−3"], "r²SCAN": ["+3", "0", "−1", "−2", "−3"]}, "charge_transition_levels": [{"charges": "+4/+3", "eV": {"HSE06": 0.16, "HISS": 0.61, "TASK": -0.43, "r²SCAN": -0.36}, "against Al₀.₂₅Ga₀.₇₅N": {"in the gap": ["HSE06", "HISS"], "under the valence edge": ["TASK", "r²SCAN"]}, "in_HSE06": {"both_charges_can_be_the_lowest": true, "mass_weighted_distortion_angstrom_root_u": 1.8, "from the edges of Al₀.₂₅Ga₀.₇₅N, eV": {"over_valence": 0.16, "under_conduction": 3.55}, "from the edges of amorphous Al₂O₃, eV": {"over_valence": 0.37, "under_conduction": 5.07}, "at the fixed atoms of charge +4": {"vertical_level_eV": 0.89, "relaxation_energy_eV": 0.72}, "at the fixed atoms of charge +3": {"vertical_level_eV": -0.56, "relaxation_energy_eV": 0.72}, "eV in a cell of twice the area": 0.18}}, {"charges": "+3/+2", "eV": {"HSE06": 1.13, "HISS": 1.45, "TASK": 0.59, "r²SCAN": 0.53}, "against Al₀.₂₅Ga₀.₇₅N": {"in the gap": ["HSE06", "HISS", "TASK", "r²SCAN"]}, "in_HSE06": {"both_charges_can_be_the_lowest": false, "mass_weighted_distortion_angstrom_root_u": 4.1, "note": "The two charges differ in their bonds, so the distortion and any relaxation energy include that rebonding, which may have a barrier.", "from the edges of Al₀.₂₅Ga₀.₇₅N, eV": {"over_valence": 1.13, "under_conduction": 2.59}, "from the edges of amorphous Al₂O₃, eV": {"over_valence": 1.33, "under_conduction": 4.11}, "at the fixed atoms of charge +3": {"vertical_level_eV": 2.21, "relaxation_energy_eV": 1.08}, "at the fixed atoms of charge +2": {"vertical_level_eV": 0.08, "relaxation_energy_eV": 1.04}, "eV in a cell of twice the area": 1.11}}, {"charges": "+3/0", "eV": {"HSE06": 1.09, "HISS": 1.37, "TASK": 0.38, "r²SCAN": 0.35}, "against Al₀.₂₅Ga₀.₇₅N": {"in the gap": ["HSE06", "HISS", "TASK", "r²SCAN"]}, "in_HSE06": {"both_charges_can_be_the_lowest": true, "mass_weighted_distortion_angstrom_root_u": 11.6, "note": "The two charges differ in their bonds, so the distortion and any relaxation energy include that rebonding, which may have a barrier.", "from the edges of Al₀.₂₅Ga₀.₇₅N, eV": {"over_valence": 1.09, "under_conduction": 2.62}, "from the edges of amorphous Al₂O₃, eV": {"over_valence": 1.3, "under_conduction": 4.14}, "eV in a cell of twice the area": 1.04}}, {"charges": "+2/+1", "eV": {"HSE06": 1.24, "HISS": 1.02, "TASK": 0.33, "r²SCAN": 0.28}, "against Al₀.₂₅Ga₀.₇₅N": {"in the gap": ["HSE06", "HISS", "TASK", "r²SCAN"]}, "in_HSE06": {"both_charges_can_be_the_lowest": false, "mass_weighted_distortion_angstrom_root_u": 10.9, "note": "The two charges differ in their bonds, so the distortion and any relaxation energy include that rebonding, which may have a barrier.", "from the edges of Al₀.₂₅Ga₀.₇₅N, eV": {"over_valence": 1.24, "under_conduction": 2.47}, "from the edges of amorphous Al₂O₃, eV": {"over_valence": 1.45, "under_conduction": 3.99}, "at the fixed atoms of charge +2": {"vertical_level_eV": 2.8, "relaxation_energy_eV": 1.55}, "eV in a cell of twice the area": 1.13}}, {"charges": "+1/0", "eV": {"HSE06": 0.91, "HISS": 1.64, "TASK": 0.21, "r²SCAN": 0.23}, "against Al₀.₂₅Ga₀.₇₅N": {"in the gap": ["HSE06", "HISS", "TASK", "r²SCAN"]}, "in_HSE06": {"both_charges_can_be_the_lowest": false, "mass_weighted_distortion_angstrom_root_u": 1.5, "from the edges of Al₀.₂₅Ga₀.₇₅N, eV": {"over_valence": 0.91, "under_conduction": 2.81}, "from the edges of amorphous Al₂O₃, eV": {"over_valence": 1.11, "under_conduction": 4.33}, "at the fixed atoms of charge +1": {"vertical_level_eV": 1.3, "relaxation_energy_eV": 0.4}, "at the fixed atoms of charge 0": {"vertical_level_eV": 0.52, "relaxation_energy_eV": 0.39}, "eV in a cell of twice the area": 0.89}}, {"charges": "0/−1", "eV": {"HSE06": 1.57, "HISS": 1.84, "TASK": 1.07, "r²SCAN": 1.12}, "against Al₀.₂₅Ga₀.₇₅N": {"in the gap": ["HSE06", "HISS", "TASK", "r²SCAN"]}, "in_HSE06": {"both_charges_can_be_the_lowest": true, "mass_weighted_distortion_angstrom_root_u": 1.8, "from the edges of Al₀.₂₅Ga₀.₇₅N, eV": {"over_valence": 1.57, "under_conduction": 2.15}, "from the edges of amorphous Al₂O₃, eV": {"over_valence": 1.77, "under_conduction": 3.67}, "at the fixed atoms of charge 0": {"vertical_level_eV": 2.23, "relaxation_energy_eV": 0.66}, "at the fixed atoms of charge −1": {"vertical_level_eV": 1.03, "relaxation_energy_eV": 0.54}, "eV in a cell of twice the area": 1.6}}, {"charges": "−1/−2", "eV": {"HSE06": 2.04, "HISS": 2.51, "TASK": 1.53, "r²SCAN": 1.56}, "against Al₀.₂₅Ga₀.₇₅N": {"in the gap": ["HSE06", "HISS", "TASK", "r²SCAN"]}, "in_HSE06": {"both_charges_can_be_the_lowest": true, "mass_weighted_distortion_angstrom_root_u": 1.8, "from the edges of Al₀.₂₅Ga₀.₇₅N, eV": {"over_valence": 2.04, "under_conduction": 1.67}, "from the edges of amorphous Al₂O₃, eV": {"over_valence": 2.24, "under_conduction": 3.19}, "at the fixed atoms of charge −1": {"vertical_level_eV": 2.67, "relaxation_energy_eV": 0.63}, "at the fixed atoms of charge −2": {"vertical_level_eV": 1.47, "relaxation_energy_eV": 0.57}, "eV in a cell of twice the area": 2.07}}, {"charges": "−2/−3", "eV": {"HSE06": 2.47, "HISS": 2.96, "TASK": 1.98, "r²SCAN": 1.99}, "against Al₀.₂₅Ga₀.₇₅N": {"in the gap": ["HSE06", "HISS", "TASK", "r²SCAN"]}, "in_HSE06": {"both_charges_can_be_the_lowest": true, "mass_weighted_distortion_angstrom_root_u": 1.7, "from the edges of Al₀.₂₅Ga₀.₇₅N, eV": {"over_valence": 2.47, "under_conduction": 1.25}, "from the edges of amorphous Al₂O₃, eV": {"over_valence": 2.67, "under_conduction": 2.77}, "at the fixed atoms of charge −2": {"vertical_level_eV": 3.19, "relaxation_energy_eV": 0.73}, "at the fixed atoms of charge −3": {"vertical_level_eV": 1.88, "relaxation_energy_eV": 0.59}, "eV in a cell of twice the area": 2.44}}], "U = E(q+1) + E(q−1) − 2E(q), in eV, by q": {"+3": {"HSE06": 0.96, "HISS": 0.84, "TASK": 1.02, "r²SCAN": 0.89}, "+2": {"HSE06": 0.12, "HISS": -0.43, "TASK": -0.26, "r²SCAN": -0.25}, "+1": {"HSE06": -0.34, "HISS": 0.62, "TASK": -0.12, "r²SCAN": -0.05}, "0": {"HSE06": 0.66, "HISS": 0.2, "TASK": 0.86, "r²SCAN": 0.89}, "−1": {"HSE06": 0.47, "HISS": 0.67, "TASK": 0.46, "r²SCAN": 0.44}, "−2": {"HSE06": 0.43, "HISS": 0.44, "TASK": 0.44, "r²SCAN": 0.43}}, "charge_states": [{"charge": "+4", "formation_energy_eV": {"HSE06": 6.32, "HISS": 5.43, "r²SCAN": 8.72}, "in_HSE06": {"net_spin_moment_mu_B": 1, "atoms": [{"atom": "N65", "bonds_angstrom": {"N69": 1.374, "Ga76": 2.068, "Ga79": 2.09, "Ga50": 2.114}, "bond_angles_degrees": [98.9, 101.3, 102.4, 107.0, 119.6, 124.5], "iao_charge": -0.51, "iao_charge_in_the_clean_stack": -0.91}, {"atom": "N69", "bonds_angstrom": {"N98": 1.269, "N65": 1.374}, "bond_angles_degrees": [121.2], "iao_charge": 0.08, "iao_charge_in_the_clean_stack": -0.91}, {"atom": "N98", "bonds_angstrom": {"N69": 1.269, "Al114": 2.049, "Ga110": 2.05}, "bond_angles_degrees": [108.5, 118.3, 118.6], "iao_charge": -0.41, "iao_charge_in_the_clean_stack": -0.96}, {"atom": "N62", "bonds_angstrom": {"Al47": 1.916, "Ga80": 1.923, "Ga77": 1.939}, "bond_angles_degrees": [114.2, 115.3, 118.5], "iao_charge": -0.62, "iao_charge_in_the_clean_stack": -0.96}, {"atom": "Ga54", "bonds_angstrom": {"N38": 1.875, "N42": 1.885, "N37": 1.891}, "bond_angles_degrees": [118.5, 119.7, 121.5], "iao_charge": 0.89, "iao_charge_in_the_clean_stack": 0.85}, {"atom": "Ga82", "bonds_angstrom": {"N64": 1.865, "N68": 1.869, "N97": 1.871}, "bond_angles_degrees": [116.2, 117.0, 120.2], "iao_charge": 0.9, "iao_charge_in_the_clean_stack": 0.85}, {"atom": "Ga87", "bonds_angstrom": {"N66": 1.864, "N102": 1.868, "N72": 1.871}, "bond_angles_degrees": [115.7, 117.9, 120.5], "iao_charge": 0.91, "iao_charge_in_the_clean_stack": 0.85}, {"atom": "Ga107", "bonds_angstrom": {"N92": 1.878, "N122": 1.878, "N95": 1.884}, "bond_angles_degrees": [115.4, 117.9, 118.6], "iao_charge": 0.9, "iao_charge_in_the_clean_stack": 0.85}], "distances_across_the_defect_angstrom": {"N69–N98": 1.27, "N65–N69": 1.37, "N65–N98": 2.3, "N69–N62": 2.91, "N65–N62": 3.29, "N98–N62": 3.42}, "new_bonds_angstrom": {"N65–N69": 1.37, "N69–N98": 1.27}, "broken_bonds_angstrom": {"Ga54–N69": 3.85, "N69–Ga82": 3.08, "N69–Ga87": 3.8, "N98–Ga107": 2.84}, "largest_move_of_a_host_atom_angstrom": {"within 5 Å": 1.98, "beyond": 0.12}, "hirshfeld_spins": {"N62": 0.75}, "hyperfine_couplings_MHz": [{"atom": "Ga80", "isotope": "Ga-69", "isotropic": -114.8, "principal_values": [-116.7, -115.1, -112.4]}, {"atom": "Ga77", "isotope": "Ga-69", "isotropic": -114.3, "principal_values": [-116.3, -114.7, -112.0]}, {"atom": "N62", "isotope": "N-14", "isotropic": 31.0, "principal_values": [-8.2, -7.7, 108.7]}, {"atom": "Al47", "isotope": "Al-27", "isotropic": -26.6, "principal_values": [-28.3, -27.6, -23.8]}], "localised_orbitals": [{"eV": 0.73, "spin": "down", "filling": 0.0, "share_on_the_near_atoms": 0.83, "largest_shares": {"N62": 0.64}}, {"eV": 1.56, "spin": "up", "filling": 0.0, "share_on_the_near_atoms": 0.8, "largest_shares": {"N69": 0.31, "N98": 0.2, "N65": 0.08, "Ga107": 0.06}}, {"eV": 1.61, "spin": "down", "filling": 0.0, "share_on_the_near_atoms": 0.79, "largest_shares": {"N69": 0.28, "N98": 0.17, "N65": 0.07, "Ga107": 0.06}}], "included_correction_for_periodic_images_eV": 1.59, "near_atoms_angstrom": {"N69": [-0.35, -0.55, 0.24], "N98": [-0.25, -0.4, 1.5], "N65": [-1.57, -0.5, -0.39], "N62": [0.49, 2.03, -0.79], "Ga50": [-1.66, -0.52, -2.5], "Al114": [1.3, -1.32, 2.46], "N38": [0.03, 0.06, -3.19], "Ga80": [2.23, 2.29, -0.03], "Ga76": [-3.09, 0.81, 0.11], "Ga77": [-0.94, 3.07, 0.02], "Al47": [0.48, 1.82, -2.7], "Ga79": [-2.25, -2.43, 0.07], "Ga110": [-1.93, -0.58, 2.65], "Ga107": [0.45, 2.08, 2.7], "Ga87": [3.44, -0.66, 0.07], "Ga82": [0.78, -3.42, 0.08], "N102": [2.99, -0.76, 1.88], "Ga54": [1.35, -1.26, -3.14], "N95": [2.15, 2.27, 1.91], "N97": [0.86, -3.06, 1.92], "N66": [3.55, 1.03, -0.71], "N64": [-0.91, -3.62, -0.67], "N92": [-0.97, 3.08, 1.99], "N37": [0.85, -3.09, -3.21], "N42": [3.16, -0.73, -3.2], "N122": [0.35, 1.74, 4.54], "N68": [2.25, -4.32, -0.64], "N72": [4.46, -2.08, -0.59]}}, "change of HSE06's formation energy in a cell of twice the area, eV": 0.11, "higher_forms_without_the_electronic_search": {"r²SCAN": [{"eV_higher": 0.16, "net_spin_moment_mu_B": 1, "new_bonds_angstrom": {"N62–N69": 1.46, "N65–N69": 1.44, "N69–N98": 1.46}, "broken_bonds_angstrom": {"Ga54–N69": 4.01, "N69–Ga82": 3.88, "N69–Ga87": 3.89}}, {"eV_higher": 0.25, "net_spin_moment_mu_B": 1, "new_bonds_angstrom": {"N65–N69": 1.4, "N65–N98": 1.28}, "broken_bonds_angstrom": {"Ga50–N65": 3.64, "N65–Ga76": 3.77, "N65–Ga79": 3.12, "N98–Ga107": 2.82}}, {"eV_higher": 0.3, "net_spin_moment_mu_B": 1, "new_bonds_angstrom": {"N2–Al47": 2.05, "N62–N65": 1.33, "N62–N98": 1.33}, "broken_bonds_angstrom": {"N2–Al188": 2.69, "Al47–N62": 4.2, "N62–Ga77": 3.18, "N62–Ga80": 3.73}}, {"eV_higher": 0.41, "net_spin_moment_mu_B": 1, "new_bonds_angstrom": {"N62–N65": 1.47, "N65–N69": 1.45, "N65–N98": 1.43}, "broken_bonds_angstrom": {"Ga50–N65": 3.85, "N65–Ga76": 3.86, "N65–Ga79": 3.91}}]}}, {"charge": "+3", "formation_energy_eV": {"HSE06": 6.48, "HISS": 6.04, "r²SCAN": 8.37}, "in_HSE06": {"net_spin_moment_mu_B": 0, "atoms": [{"atom": "N65", "bonds_angstrom": {"N69": 1.383, "Ga79": 2.062, "Ga76": 2.062, "Ga50": 2.107}, "bond_angles_degrees": [98.3, 101.9, 102.1, 108.0, 119.0, 124.8], "iao_charge": -0.5, "iao_charge_in_the_clean_stack": -0.91}, {"atom": "N69", "bonds_angstrom": {"N98": 1.27, "N65": 1.383}, "bond_angles_degrees": [120.8], "iao_charge": 0.1, "iao_charge_in_the_clean_stack": -0.91}, {"atom": "N98", "bonds_angstrom": {"N69": 1.27, "Al114": 2.028, "Ga110": 2.036}, "bond_angles_degrees": [109.5, 117.6, 118.4], "iao_charge": -0.41, "iao_charge_in_the_clean_stack": -0.96}, {"atom": "N62", "bonds_angstrom": {"Al47": 1.825, "Ga80": 1.85, "Ga77": 1.864}, "bond_angles_degrees": [111.6, 112.2, 115.2], "iao_charge": -0.99, "iao_charge_in_the_clean_stack": -0.96}, {"atom": "Ga54", "bonds_angstrom": {"N38": 1.869, "N42": 1.887, "N37": 1.896}, "bond_angles_degrees": [118.7, 119.8, 120.7], "iao_charge": 0.9, "iao_charge_in_the_clean_stack": 0.85}, {"atom": "Ga82", "bonds_angstrom": {"N64": 1.864, "N68": 1.869, "N97": 1.874}, "bond_angles_degrees": [115.6, 116.9, 120.5], "iao_charge": 0.89, "iao_charge_in_the_clean_stack": 0.85}, {"atom": "Ga87", "bonds_angstrom": {"N66": 1.858, "N102": 1.872, "N72": 1.878}, "bond_angles_degrees": [114.7, 118.4, 120.6], "iao_charge": 0.91, "iao_charge_in_the_clean_stack": 0.85}, {"atom": "Ga107", "bonds_angstrom": {"N92": 1.872, "N95": 1.88, "N122": 1.893}, "bond_angles_degrees": [114.8, 117.7, 118.5], "iao_charge": 0.91, "iao_charge_in_the_clean_stack": 0.85}], "distances_across_the_defect_angstrom": {"N69–N98": 1.27, "N65–N69": 1.38, "N65–N98": 2.31, "N69–N62": 2.81, "N65–N62": 3.19, "N98–N62": 3.32}, "new_bonds_angstrom": {"N65–N69": 1.38, "N69–N98": 1.27}, "broken_bonds_angstrom": {"Ga54–N69": 3.82, "N69–Ga82": 3.04, "N69–Ga87": 3.78, "N98–Ga107": 2.84}, "largest_move_of_a_host_atom_angstrom": {"within 5 Å": 1.97, "beyond": 0.11}, "localised_orbitals": [{"eV": -0.34, "spin": "both", "filling": 1.0, "share_on_the_near_atoms": 0.76, "largest_shares": {"N62": 0.59}}, {"eV": 1.98, "spin": "both", "filling": 0.0, "share_on_the_near_atoms": 0.79, "largest_shares": {"N69": 0.3, "N98": 0.18, "N65": 0.07, "Ga107": 0.07}}, {"eV": 2.43, "spin": "both", "filling": 0.0, "share_on_the_near_atoms": 0.61, "largest_shares": {"Ga87": 0.2, "Ga82": 0.12, "N69": 0.09, "Ga54": 0.09}}], "included_correction_for_periodic_images_eV": 0.86, "near_atoms_angstrom": {"N69": [-0.35, -0.59, 0.25], "N98": [-0.25, -0.42, 1.5], "N65": [-1.58, -0.52, -0.38], "N62": [0.46, 1.91, -0.76], "Ga50": [-1.65, -0.51, -2.48], "Al114": [1.3, -1.33, 2.46], "Ga80": [2.14, 2.27, -0.07], "Ga77": [-0.85, 3.01, -0.03], "Ga76": [-3.07, 0.81, 0.11], "Al47": [0.48, 1.82, -2.58], "N38": [0.02, 0.07, -3.21], "Ga79": [-2.25, -2.42, 0.07], "Ga110": [-1.93, -0.58, 2.64], "Ga107": [0.45, 2.07, 2.67], "Ga87": [3.43, -0.64, 0.06], "Ga82": [0.78, -3.41, 0.08], "Ga54": [1.34, -1.25, -3.11], "N102": [2.99, -0.76, 1.88], "N95": [2.15, 2.28, 1.9], "N97": [0.86, -3.07, 1.92], "N66": [3.56, 1.04, -0.71], "N64": [-0.92, -3.62, -0.66], "N92": [-0.97, 3.09, 1.98], "N37": [0.85, -3.08, -3.2], "N42": [3.15, -0.73, -3.19], "N122": [0.35, 1.74, 4.53], "N68": [2.25, -4.31, -0.64], "N72": [4.46, -2.07, -0.59]}}, "change of HSE06's formation energy in a cell of twice the area, eV": 0.13, "higher_forms_without_the_electronic_search": {"r²SCAN": [{"eV_higher": 0.2, "net_spin_moment_mu_B": 0, "new_bonds_angstrom": {"N62–N69": 1.59, "N65–N69": 1.53, "N69–N98": 1.59}, "broken_bonds_angstrom": {"Ga54–N69": 3.72, "N69–Ga82": 3.61, "N69–Ga87": 3.63}}, {"eV_higher": 0.26, "net_spin_moment_mu_B": 0, "new_bonds_angstrom": {"N65–N69": 1.42, "N65–N98": 1.28}, "broken_bonds_angstrom": {"Ga50–N65": 3.62, "N65–Ga76": 3.75, "N65–Ga79": 3.08, "N98–Ga107": 2.78}}, {"eV_higher": 0.35, "net_spin_moment_mu_B": 0, "new_bonds_angstrom": {"N2–Al47": 2.09, "N62–N65": 1.38, "N62–N98": 1.4}, "broken_bonds_angstrom": {"N2–Al188": 2.62, "Al47–N62": 4.15, "N62–Ga77": 3.31, "N62–Ga80": 3.67}}, {"eV_higher": 0.55, "net_spin_moment_mu_B": 0, "new_bonds_angstrom": {"N62–N65": 1.4, "N65–N69": 1.39, "N65–N98": 1.31}, "broken_bonds_angstrom": {"Ga50–N65": 3.65, "N65–Ga76": 3.69, "N65–Ga79": 3.74, "N98–Ga110": 2.84}}]}}, {"charge": "+2", "formation_energy_eV": {"HSE06": 7.61, "HISS": 7.49, "r²SCAN": 8.9}, "in_HSE06": {"net_spin_moment_mu_B": 1, "atoms": [{"atom": "N65", "bonds_angstrom": {"N69": 1.437, "Ga79": 2.007, "Ga76": 2.032, "Ga50": 2.098}, "bond_angles_degrees": [100.5, 100.9, 101.5, 108.2, 118.6, 124.7], "iao_charge": -0.52, "iao_charge_in_the_clean_stack": -0.91}, {"atom": "N69", "bonds_angstrom": {"N98": 1.428, "N65": 1.437}, "bond_angles_degrees": [118.8], "iao_charge": -0.05, "iao_charge_in_the_clean_stack": -0.91}, {"atom": "N98", "bonds_angstrom": {"N69": 1.428, "Al114": 1.969, "Ga110": 1.996, "Ga107": 2.156}, "bond_angles_degrees": [100.8, 102.0, 107.3, 108.0, 111.3, 126.1], "iao_charge": -0.56, "iao_charge_in_the_clean_stack": -0.96}, {"atom": "N62", "bonds_angstrom": {"Al47": 1.813, "Ga80": 1.85, "Ga77": 1.864}, "bond_angles_degrees": [112.5, 113.2, 116.3], "iao_charge": -0.98, "iao_charge_in_the_clean_stack": -0.96}, {"atom": "Ga54", "bonds_angstrom": {"N38": 1.869, "N42": 1.887, "N37": 1.896}, "bond_angles_degrees": [118.7, 119.8, 120.5], "iao_charge": 0.9, "iao_charge_in_the_clean_stack": 0.85}, {"atom": "Ga82", "bonds_angstrom": {"N64": 1.866, "N97": 1.872, "N68": 1.887}, "bond_angles_degrees": [114.8, 117.2, 118.6], "iao_charge": 0.88, "iao_charge_in_the_clean_stack": 0.85}, {"atom": "Ga87", "bonds_angstrom": {"N66": 1.863, "N102": 1.87, "N72": 1.885}, "bond_angles_degrees": [114.4, 119.4, 119.6], "iao_charge": 0.91, "iao_charge_in_the_clean_stack": 0.85}], "distances_across_the_defect_angstrom": {"N69–N98": 1.43, "N65–N69": 1.44, "N65–N98": 2.47, "N69–N62": 2.82, "N65–N62": 3.22, "N98–N62": 3.32}, "new_bonds_angstrom": {"N65–N69": 1.44, "N69–N98": 1.43}, "broken_bonds_angstrom": {"Ga54–N69": 3.81, "N69–Ga82": 2.99, "N69–Ga87": 3.69}, "largest_move_of_a_host_atom_angstrom": {"within 5 Å": 1.94, "beyond": 0.12}, "hirshfeld_spins": {"N69": 0.59, "N65": 0.09}, "hyperfine_couplings_MHz": [{"atom": "Ga107", "isotope": "Ga-69", "isotropic": 194.8, "principal_values": [180.7, 181.0, 222.8]}, {"atom": "Ga79", "isotope": "Ga-69", "isotropic": 162.9, "principal_values": [151.6, 153.1, 183.9]}, {"atom": "N69", "isotope": "N-14", "isotropic": 54.8, "principal_values": [16.5, 16.7, 131.3]}, {"atom": "N62", "isotope": "N-14", "isotropic": 5.5, "principal_values": [3.7, 3.8, 9.0]}], "localised_orbitals": [{"eV": -0.17, "spin": "up", "filling": 1.0, "share_on_the_near_atoms": 0.74, "largest_shares": {"N62": 0.34, "N69": 0.12, "N98": 0.09, "N65": 0.08}}, {"eV": 0.07, "spin": "down", "filling": 1.0, "share_on_the_near_atoms": 0.78, "largest_shares": {"N62": 0.6}}, {"eV": 0.3, "spin": "up", "filling": 1.0, "share_on_the_near_atoms": 0.82, "largest_shares": {"N62": 0.28, "N69": 0.26, "N98": 0.08, "N65": 0.08}}, {"eV": 2.61, "spin": "down", "filling": 0.0, "share_on_the_near_atoms": 0.61, "largest_shares": {"Ga82": 0.17, "Ga87": 0.17, "N69": 0.1, "Ga54": 0.09}}, {"eV": 2.62, "spin": "up", "filling": 0.0, "share_on_the_near_atoms": 0.59, "largest_shares": {"Ga87": 0.2, "Ga82": 0.17, "Ga54": 0.11, "N69": 0.06}}, {"eV": 3.01, "spin": "down", "filling": 0.0, "share_on_the_near_atoms": 0.83, "largest_shares": {"N69": 0.43, "N65": 0.07, "N98": 0.07}}], "included_correction_for_periodic_images_eV": 0.38, "near_atoms_angstrom": {"N69": [-0.26, -0.54, 0.3], "N65": [-1.55, -0.51, -0.33], "N98": [-0.17, -0.19, 1.68], "N62": [0.47, 1.96, -0.77], "Ga50": [-1.64, -0.49, -2.43], "Ga107": [0.35, 1.76, 2.47], "Al114": [1.25, -1.29, 2.48], "Ga80": [2.15, 2.29, -0.06], "Ga76": [-3.03, 0.81, 0.11], "Ga77": [-0.86, 3.04, -0.02], "Al47": [0.49, 1.84, -2.58], "N38": [0.03, 0.08, -3.2], "Ga79": [-2.22, -2.36, 0.08], "Ga110": [-1.87, -0.58, 2.65], "Ga82": [0.77, -3.34, 0.09], "Ga87": [3.42, -0.63, 0.08], "Ga54": [1.34, -1.24, -3.08], "N102": [2.98, -0.77, 1.89], "N97": [0.85, -3.06, 1.94], "N64": [-0.92, -3.6, -0.66], "N66": [3.56, 1.05, -0.71], "N37": [0.86, -3.06, -3.2], "N42": [3.16, -0.72, -3.19], "N68": [2.24, -4.28, -0.63], "N72": [4.46, -2.06, -0.58]}}, "change of HSE06's formation energy in a cell of twice the area, eV": 0.11, "higher_forms_without_the_electronic_search": {"r²SCAN": [{"eV_higher": 0.16, "net_spin_moment_mu_B": 1, "new_bonds_angstrom": {"N65–N69": 1.39, "N69–N98": 1.38}, "broken_bonds_angstrom": {"Ga54–N69": 3.59, "N69–Ga82": 3.13, "N69–Ga87": 3.54}}, {"eV_higher": 0.3, "net_spin_moment_mu_B": 1, "new_bonds_angstrom": {"N62–N69": 1.57, "N65–N69": 1.53, "N69–N98": 1.58}, "broken_bonds_angstrom": {"Ga54–N69": 3.47, "N69–Ga82": 3.44, "N69–Ga87": 3.47}}]}}, {"charge": "+1", "formation_energy_eV": {"HSE06": 8.85, "HISS": 8.51, "r²SCAN": 9.18}, "in_HSE06": {"net_spin_moment_mu_B": 0, "atoms": [{"atom": "N65", "bonds_angstrom": {"Ga76": 1.934, "Ga79": 1.938, "Ga50": 1.941}, "bond_angles_degrees": [113.8, 115.2, 117.1], "iao_charge": -0.57, "iao_charge_in_the_clean_stack": -0.91}, {"atom": "N69", "bonds_angstrom": {"Ga82": 1.933, "Ga87": 1.935, "Ga54": 1.943}, "bond_angles_degrees": [114.8, 115.5, 116.7], "iao_charge": -0.58, "iao_charge_in_the_clean_stack": -0.91}, {"atom": "N98", "bonds_angstrom": {"Al114": 1.889, "Ga107": 1.941, "Ga110": 1.945}, "bond_angles_degrees": [113.6, 116.3, 116.9], "iao_charge": -0.63, "iao_charge_in_the_clean_stack": -0.96}, {"atom": "N62", "bonds_angstrom": {"Al47": 1.915, "Ga80": 1.94, "Ga77": 1.945}, "bond_angles_degrees": [114.7, 114.9, 118.6], "iao_charge": -0.62, "iao_charge_in_the_clean_stack": -0.96}], "distances_across_the_defect_angstrom": {"N65–N98": 3.53, "N65–N62": 3.58, "N69–N98": 3.58, "N65–N69": 3.6, "N69–N62": 3.62, "N98–N62": 3.65}, "largest_move_of_a_host_atom_angstrom": {"within 5 Å": 0.31, "beyond": 0.04}, "hirshfeld_spins": {"N65": 0.76, "N69": -0.76, "N62": 0.76, "N98": -0.74}, "localised_orbitals": [{"eV": 1.47, "spin": "up", "filling": 0.0, "share_on_the_near_atoms": 0.81, "largest_shares": {"N98": 0.35, "N69": 0.34}}, {"eV": 1.47, "spin": "down", "filling": 0.0, "share_on_the_near_atoms": 0.82, "largest_shares": {"N62": 0.39, "N65": 0.31}}, {"eV": 1.91, "spin": "down", "filling": 0.0, "share_on_the_near_atoms": 0.83, "largest_shares": {"N65": 0.41, "N62": 0.32}}], "included_correction_for_periodic_images_eV": 0.1, "near_atoms_angstrom": {"N65": [-1.99, -0.57, -0.66], "N98": [0.01, -0.04, 2.2], "N69": [1.5, -1.45, -0.73], "N62": [0.47, 2.02, -0.78], "Ga50": [-1.74, -0.51, -2.58], "Al114": [1.36, -1.31, 2.57], "Ga80": [2.23, 2.28, -0.01], "N38": [0.01, 0.04, -3.19], "Ga107": [0.41, 1.82, 2.61], "Ga77": [-0.95, 3.07, 0.04], "Ga54": [1.33, -1.27, -2.65], "Ga76": [-3.13, 0.81, 0.07], "Ga82": [0.86, -3.12, 0.01], "Ga87": [3.15, -0.75, 0.01], "Ga79": [-2.22, -2.37, 0.04], "Al47": [0.46, 1.8, -2.68], "Ga110": [-1.81, -0.56, 2.65]}}, "change of HSE06's formation energy in a cell of twice the area, eV": -0.01, "higher_forms_without_the_electronic_search": {"HSE06": [{"eV_higher": 0.05, "net_spin_moment_mu_B": 4}], "r²SCAN": [{"eV_higher": 0.06, "net_spin_moment_mu_B": 4}, {"eV_higher": 0.37, "net_spin_moment_mu_B": 0, "new_bonds_angstrom": {"N65–N69": 1.38, "N69–N98": 1.4}, "broken_bonds_angstrom": {"Ga54–N69": 3.42, "N69–Ga82": 3.08, "N69–Ga87": 3.42}}, {"eV_higher": 0.48, "net_spin_moment_mu_B": 0, "new_bonds_angstrom": {"N62–N69": 1.58, "N65–N69": 1.53, "N69–N98": 1.6}, "broken_bonds_angstrom": {"Ga54–N69": 3.32, "N69–Ga82": 3.33, "N69–Ga87": 3.36}}, {"eV_higher": 0.65, "net_spin_moment_mu_B": 2, "new_bonds_angstrom": {"N65–N69": 1.42, "N69–N98": 1.44}, "broken_bonds_angstrom": {"Ga54–N69": 3.58, "N69–Ga82": 3.39, "N69–Ga87": 3.58}}, {"eV_higher": 1.57, "net_spin_moment_mu_B": 0}]}}, {"charge": "0", "formation_energy_eV": {"HSE06": 9.76, "HISS": 10.15, "r²SCAN": 9.41}, "in_HSE06": {"net_spin_moment_mu_B": 3, "atoms": [{"atom": "N65", "bonds_angstrom": {"Ga76": 1.915, "Ga50": 1.916, "Ga79": 1.918}, "bond_angles_degrees": [112.8, 114.1, 115.9], "iao_charge": -0.66, "iao_charge_in_the_clean_stack": -0.91}, {"atom": "N69", "bonds_angstrom": {"Ga82": 1.912, "Ga87": 1.915, "Ga54": 1.917}, "bond_angles_degrees": [113.7, 114.3, 115.6], "iao_charge": -0.66, "iao_charge_in_the_clean_stack": -0.91}, {"atom": "N98", "bonds_angstrom": {"Al114": 1.866, "Ga107": 1.915, "Ga110": 1.921}, "bond_angles_degrees": [112.8, 115.2, 115.9], "iao_charge": -0.72, "iao_charge_in_the_clean_stack": -0.96}, {"atom": "N62", "bonds_angstrom": {"Al47": 1.89, "Ga80": 1.92, "Ga77": 1.924}, "bond_angles_degrees": [114.0, 114.2, 117.7], "iao_charge": -0.7, "iao_charge_in_the_clean_stack": -0.96}], "distances_across_the_defect_angstrom": {"N65–N98": 3.42, "N69–N98": 3.46, "N65–N62": 3.48, "N65–N69": 3.49, "N69–N62": 3.52, "N98–N62": 3.55}, "largest_move_of_a_host_atom_angstrom": {"within 5 Å": 0.26, "beyond": 0.02}, "hirshfeld_spins": {"N62": 0.62, "N65": 0.61, "N69": 0.6, "N98": 0.58}, "hyperfine_couplings_MHz": [{"atom": "N65", "isotope": "N-14", "isotropic": 13.3, "principal_values": [2.6, 2.6, 34.7]}, {"atom": "N69", "isotope": "N-14", "isotropic": 13.0, "principal_values": [2.5, 2.5, 34.0]}, {"atom": "N62", "isotope": "N-14", "isotropic": 11.6, "principal_values": [0.7, 0.9, 33.2]}, {"atom": "N98", "isotope": "N-14", "isotropic": 12.2, "principal_values": [1.9, 2.1, 32.7]}], "localised_orbitals": [{"eV": 0.71, "spin": "down", "filling": 1.0, "share_on_the_near_atoms": 0.78, "largest_shares": {"N98": 0.18, "N69": 0.17, "N65": 0.17, "N62": 0.15}}, {"eV": 2.0, "spin": "down", "filling": 0.0, "share_on_the_near_atoms": 0.83, "largest_shares": {"N62": 0.43, "N65": 0.11, "N98": 0.1, "N69": 0.09}}, {"eV": 2.08, "spin": "down", "filling": 0.0, "share_on_the_near_atoms": 0.82, "largest_shares": {"N98": 0.3, "N69": 0.29, "N65": 0.08, "N62": 0.06}}, {"eV": 2.13, "spin": "down", "filling": 0.0, "share_on_the_near_atoms": 0.82, "largest_shares": {"N65": 0.36, "N69": 0.16, "N98": 0.13, "N62": 0.08}}], "included_correction_for_periodic_images_eV": 0.0, "near_atoms_angstrom": {"N65": [-1.93, -0.56, -0.64], "N98": [0.01, -0.03, 2.13], "N69": [1.45, -1.4, -0.7], "N62": [0.46, 1.97, -0.76], "Ga50": [-1.73, -0.51, -2.54], "Al114": [1.33, -1.28, 2.54], "Ga80": [2.21, 2.26, -0.01], "Ga107": [0.4, 1.79, 2.58], "Ga54": [1.32, -1.26, -2.61], "Ga77": [-0.93, 3.04, 0.04], "Ga76": [-3.1, 0.79, 0.06], "Ga82": [0.86, -3.08, 0.01], "Ga87": [3.11, -0.75, 0.0], "Ga79": [-2.2, -2.33, 0.03], "N38": [0.0, 0.04, -3.21], "Ga110": [-1.78, -0.54, 2.62], "Al47": [0.45, 1.78, -2.64]}}, "change of HSE06's formation energy in a cell of twice the area, eV": -0.02, "higher_forms_without_the_electronic_search": {"HSE06": [{"eV_higher": 0.07, "net_spin_moment_mu_B": 1}], "r²SCAN": [{"eV_higher": 0.12, "net_spin_moment_mu_B": 1}]}}, {"charge": "−1", "formation_energy_eV": {"HSE06": 11.33, "HISS": 11.99, "r²SCAN": 10.52}, "in_HSE06": {"net_spin_moment_mu_B": 2, "atoms": [{"atom": "N65", "bonds_angstrom": {"Ga50": 1.922, "Ga76": 1.923, "Ga79": 1.924}, "bond_angles_degrees": [114.8, 115.5, 117.3], "iao_charge": -0.58, "iao_charge_in_the_clean_stack": -0.91}, {"atom": "N69", "bonds_angstrom": {"Ga82": 1.921, "Ga87": 1.924, "Ga54": 1.925}, "bond_angles_degrees": [115.0, 116.5, 116.8], "iao_charge": -0.58, "iao_charge_in_the_clean_stack": -0.91}, {"atom": "N98", "bonds_angstrom": {"Al114": 1.812, "Ga110": 1.864, "Ga107": 1.869}, "bond_angles_degrees": [110.9, 113.9, 114.0], "iao_charge": -0.96, "iao_charge_in_the_clean_stack": -0.96}, {"atom": "N62", "bonds_angstrom": {"Al47": 1.808, "Ga80": 1.859, "Ga77": 1.864}, "bond_angles_degrees": [112.1, 114.0, 117.3], "iao_charge": -0.98, "iao_charge_in_the_clean_stack": -0.96}], "distances_across_the_defect_angstrom": {"N65–N98": 3.41, "N69–N98": 3.46, "N98–N62": 3.5, "N65–N62": 3.51, "N69–N62": 3.55, "N65–N69": 3.6}, "largest_move_of_a_host_atom_angstrom": {"within 5 Å": 0.31, "beyond": 0.04}, "hirshfeld_spins": {"N65": 0.74, "N69": 0.74}, "hyperfine_couplings_MHz": [{"atom": "N65", "isotope": "N-14", "isotropic": 19.3, "principal_values": [0.0, 0.1, 57.9]}, {"atom": "N69", "isotope": "N-14", "isotropic": 18.9, "principal_values": [-0.4, -0.3, 57.3]}, {"atom": "N98", "isotope": "N-14", "isotropic": 5.7, "principal_values": [3.3, 3.7, 10.1]}, {"atom": "N68", "isotope": "N-14", "isotropic": 2.4, "principal_values": [1.4, 1.4, 4.6]}], "localised_orbitals": [{"eV": 0.66, "spin": "up", "filling": 1.0, "share_on_the_near_atoms": 0.72, "largest_shares": {"N98": 0.41, "N62": 0.2}}, {"eV": 0.69, "spin": "down", "filling": 1.0, "share_on_the_near_atoms": 0.73, "largest_shares": {"N62": 0.28, "N98": 0.27, "N69": 0.04, "N65": 0.04}}, {"eV": 1.02, "spin": "up", "filling": 1.0, "share_on_the_near_atoms": 0.77, "largest_shares": {"N62": 0.44, "N98": 0.24}}, {"eV": 1.27, "spin": "down", "filling": 1.0, "share_on_the_near_atoms": 0.79, "largest_shares": {"N62": 0.35, "N98": 0.34}}, {"eV": 2.45, "spin": "down", "filling": 0.0, "share_on_the_near_atoms": 0.84, "largest_shares": {"N69": 0.32, "N65": 0.31, "N98": 0.07}}, {"eV": 2.74, "spin": "down", "filling": 0.0, "share_on_the_near_atoms": 0.83, "largest_shares": {"N65": 0.37, "N69": 0.36}}], "included_correction_for_periodic_images_eV": 0.11, "near_atoms_angstrom": {"N98": [0.0, -0.06, 2.06], "N62": [0.46, 1.94, -0.77], "N65": [-1.99, -0.57, -0.66], "N69": [1.5, -1.45, -0.72], "Ga107": [0.39, 1.71, 2.54], "Ga80": [2.13, 2.26, -0.04], "Al114": [1.28, -1.24, 2.55], "Ga50": [-1.72, -0.49, -2.56], "Ga77": [-0.86, 3.01, 0.01], "Ga110": [-1.72, -0.53, 2.61], "Al47": [0.46, 1.81, -2.57], "Ga54": [1.32, -1.25, -2.63], "Ga87": [3.12, -0.73, 0.02], "Ga76": [-3.1, 0.82, 0.07], "Ga82": [0.86, -3.1, 0.03], "N38": [0.01, 0.05, -3.21], "Ga79": [-2.21, -2.34, 0.06]}}, "change of HSE06's formation energy in a cell of twice the area, eV": 0.01, "higher_forms_without_the_electronic_search": {"r²SCAN": [{"eV_higher": 0.66, "net_spin_moment_mu_B": 0}]}}, {"charge": "−2", "formation_energy_eV": {"HSE06": 13.37, "HISS": 14.51, "r²SCAN": 12.08}, "in_HSE06": {"net_spin_moment_mu_B": 1, "atoms": [{"atom": "N65", "bonds_angstrom": {"Ga50": 1.843, "Ga79": 1.847, "Ga76": 1.853}, "bond_angles_degrees": [112.8, 113.0, 114.8], "iao_charge": -0.91, "iao_charge_in_the_clean_stack": -0.91}, {"atom": "N69", "bonds_angstrom": {"Ga82": 1.918, "Ga54": 1.921, "Ga87": 1.922}, "bond_angles_degrees": [115.7, 116.4, 117.5], "iao_charge": -0.57, "iao_charge_in_the_clean_stack": -0.91}, {"atom": "N98", "bonds_angstrom": {"Al114": 1.792, "Ga107": 1.847, "Ga110": 1.854}, "bond_angles_degrees": [112.5, 115.4, 116.4], "iao_charge": -0.99, "iao_charge_in_the_clean_stack": -0.96}, {"atom": "N62", "bonds_angstrom": {"Al47": 1.801, "Ga80": 1.846, "Ga77": 1.857}, "bond_angles_degrees": [113.3, 115.4, 117.5], "iao_charge": -0.98, "iao_charge_in_the_clean_stack": -0.96}], "distances_across_the_defect_angstrom": {"N65–N98": 3.41, "N65–N62": 3.48, "N69–N98": 3.52, "N65–N69": 3.52, "N98–N62": 3.57, "N69–N62": 3.58}, "largest_move_of_a_host_atom_angstrom": {"within 5 Å": 0.32, "beyond": 0.06}, "hirshfeld_spins": {"N69": 0.74}, "hyperfine_couplings_MHz": [{"atom": "N69", "isotope": "N-14", "isotropic": 38.3, "principal_values": [-0.7, -0.6, 116.1]}, {"atom": "Ga54", "isotope": "Ga-69", "isotropic": -103.8, "principal_values": [-109.5, -105.6, -96.2]}, {"atom": "Ga82", "isotope": "Ga-69", "isotropic": -104.6, "principal_values": [-105.9, -105.7, -102.1]}, {"atom": "Ga87", "isotope": "Ga-69", "isotropic": -100.8, "principal_values": [-102.2, -101.9, -98.3]}], "localised_orbitals": [{"eV": 1.54, "spin": "up", "filling": 1.0, "share_on_the_near_atoms": 0.79, "largest_shares": {"N62": 0.45, "N98": 0.18, "N65": 0.07}}, {"eV": 1.61, "spin": "down", "filling": 1.0, "share_on_the_near_atoms": 0.8, "largest_shares": {"N62": 0.46, "N98": 0.16, "N65": 0.08}}, {"eV": 1.63, "spin": "up", "filling": 1.0, "share_on_the_near_atoms": 0.79, "largest_shares": {"N65": 0.4, "N98": 0.26}}, {"eV": 1.71, "spin": "down", "filling": 1.0, "share_on_the_near_atoms": 0.79, "largest_shares": {"N65": 0.39, "N98": 0.28}}, {"eV": 3.02, "spin": "down", "filling": 0.0, "share_on_the_near_atoms": 0.83, "largest_shares": {"N69": 0.68}}], "included_correction_for_periodic_images_eV": 0.45, "near_atoms_angstrom": {"N65": [-1.9, -0.56, -0.63], "N98": [0.03, -0.04, 2.13], "N62": [0.47, 1.98, -0.78], "N69": [1.5, -1.45, -0.73], "Ga50": [-1.74, -0.5, -2.47], "Ga107": [0.39, 1.72, 2.54], "Ga80": [2.14, 2.27, -0.04], "Ga77": [-0.87, 2.99, 0.0], "Al114": [1.29, -1.24, 2.56], "Ga110": [-1.71, -0.52, 2.57], "Ga76": [-3.05, 0.74, 0.03], "Ga79": [-2.21, -2.26, 0.01], "Al47": [0.45, 1.8, -2.57], "Ga54": [1.3, -1.24, -2.63], "Ga82": [0.84, -3.09, 0.02], "Ga87": [3.12, -0.72, 0.02], "N38": [-0.01, 0.05, -3.22]}}, "change of HSE06's formation energy in a cell of twice the area, eV": 0.04, "higher_forms_without_the_electronic_search": {"r²SCAN": [{"eV_higher": 0.08, "net_spin_moment_mu_B": 1}]}}, {"charge": "−3", "formation_energy_eV": {"HSE06": 15.83, "HISS": 17.46, "r²SCAN": 14.07}, "in_HSE06": {"net_spin_moment_mu_B": 0, "atoms": [{"atom": "N65", "bonds_angstrom": {"Ga50": 1.839, "Ga76": 1.84, "Ga79": 1.842}, "bond_angles_degrees": [112.8, 114.1, 116.4], "iao_charge": -0.92, "iao_charge_in_the_clean_stack": -0.91}, {"atom": "N69", "bonds_angstrom": {"Ga54": 1.838, "Ga82": 1.84, "Ga87": 1.841}, "bond_angles_degrees": [114.0, 114.5, 115.9], "iao_charge": -0.92, "iao_charge_in_the_clean_stack": -0.91}, {"atom": "N98", "bonds_angstrom": {"Al114": 1.791, "Ga107": 1.835, "Ga110": 1.841}, "bond_angles_degrees": [114.4, 116.9, 117.8], "iao_charge": -0.99, "iao_charge_in_the_clean_stack": -0.96}, {"atom": "N62", "bonds_angstrom": {"Al47": 1.796, "Ga80": 1.842, "Ga77": 1.846}, "bond_angles_degrees": [114.6, 115.2, 118.8], "iao_charge": -0.99, "iao_charge_in_the_clean_stack": -0.96}], "distances_across_the_defect_angstrom": {"N65–N98": 3.47, "N65–N69": 3.5, "N65–N62": 3.51, "N69–N98": 3.52, "N69–N62": 3.56, "N98–N62": 3.64}, "largest_move_of_a_host_atom_angstrom": {"within 5 Å": 0.3, "beyond": 0.09}, "localised_orbitals": [{"eV": 1.29, "spin": "both", "filling": 1.0, "share_on_the_near_atoms": 0.71, "largest_shares": {"N98": 0.18, "N69": 0.15, "N65": 0.14, "N62": 0.13}}, {"eV": 1.96, "spin": "both", "filling": 1.0, "share_on_the_near_atoms": 0.8, "largest_shares": {"N62": 0.42, "N98": 0.19}}, {"eV": 2.04, "spin": "both", "filling": 1.0, "share_on_the_near_atoms": 0.8, "largest_shares": {"N98": 0.29, "N65": 0.21, "N69": 0.18}}, {"eV": 2.14, "spin": "both", "filling": 1.0, "share_on_the_near_atoms": 0.78, "largest_shares": {"N69": 0.3, "N65": 0.27, "N62": 0.09}}], "included_correction_for_periodic_images_eV": 1.01, "near_atoms_angstrom": {"N65": [-1.94, -0.55, -0.63], "N69": [1.46, -1.41, -0.7], "N98": [0.01, -0.03, 2.2], "N62": [0.46, 2.01, -0.79], "Ga50": [-1.72, -0.5, -2.46], "Ga80": [2.13, 2.24, -0.04], "Al114": [1.29, -1.24, 2.53], "Ga107": [0.39, 1.73, 2.54], "Ga54": [1.31, -1.25, -2.52], "Ga77": [-0.88, 3.01, 0.0], "Ga110": [-1.72, -0.52, 2.57], "Ga82": [0.88, -3.02, -0.02], "Ga79": [-2.19, -2.26, 0.01], "Ga87": [3.05, -0.77, -0.02], "Ga76": [-3.06, 0.75, 0.03], "Al47": [0.45, 1.79, -2.57], "N38": [0.0, 0.05, -3.22]}}, "change of HSE06's formation energy in a cell of twice the area, eV": 0.01}], "agreement_of_the_functionals": {"formation_energies_of_one_sign": "8 of 8"}, "run_times": ["r²SCAN relaxation in our DFT code, 40 runs (284 to 285 atoms): 55 to 1,174 s each on 16 vCPUs (AMD EPYC, AMD EPYC 9755, Intel Xeon, Intel Xeon 6975P-C).", "search of the defect's forms with the learned potential PET-MAD, 2 runs (284 atoms): 371 to 660 s each on 16 vCPUs (AMD EPYC).", "r²SCAN single point with a search for lower states in our DFT code, 9 runs (284 to 285 atoms): 111 to 1,669 s each on 16 vCPUs (AMD EPYC, Intel Xeon, Intel Xeon Platinum 8375C).", "r²SCAN rough single points on the proposed forms in our DFT code, 6 runs (284 atoms): 126 to 412 s each on 16 vCPUs (AMD EPYC, Intel Xeon).", "relaxations with a learned potential, and not DFT, 16 runs (284 atoms): 8 to 17 s each on one shared H100.", "HSE06 relaxation in our DFT code, 4 runs (284 to 285 atoms): 322 to 1,274 s each on 16 vCPUs (AMD EPYC, AMD EPYC 9755).", "HSE06 single point with a search for lower states in our DFT code (285 atoms): 36 s on one H200.", "HSE06 relaxation in our DFT code, 8 runs (284 atoms): 395 to 1,772 s each on 32 vCPUs (AMD EPYC, AMD EPYC 9755, Intel Xeon).", "HSE06 single point with a search for lower states in our DFT code, 8 runs (284 atoms): 648 to 3,717 s each on 32 vCPUs (AMD EPYC, Intel Xeon).", "HISS single point with a search for lower states in our DFT code, 8 runs (284 atoms): 50 to 187 s each on one H100.", "HISS single point with a search for lower states in our DFT code (285 atoms): 59 s on one H200.", "TASK single point with a search for lower states in our DFT code, 8 runs (284 atoms): 13 to 38 s each on one H100.", "TASK single point with a search for lower states in our DFT code (285 atoms): 141 s on 16 vCPUs (AMD EPYC).", "HSE06 single point with a search for lower states in our DFT code, 13 runs (284 atoms): 36 to 148 s each on one H100.", "HSE06 relaxation in our DFT code (570 atoms): 31 s on one H200.", "HSE06 relaxation in our DFT code, 8 runs (569 atoms): 37 to 84 s each on one H100."]}